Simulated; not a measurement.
{"formula": "Ag2BeSiS4", "space_group": "I-4", "property": "point defect", "of": {"defect": "Al on Si's site"}, "method": {"name": "HSE06 supercell at one k-point, with the atoms held where r²SCAN left them after a search in PBEsol, and corrected for its size", "program": "VASP 6.6.1, with our DFT code for the band gap and the permittivities, and pydefect 0.10.1 for the correction", "known_error": "Only two deep acceptors' levels were checked, which were 0.06 and 0.13 eV deeper than measured."}, "notes": ["Charges from +3 to −1 were calculated, in a supercell of 48 atoms whose images lie 10.1 Å apart. There, at one mean-value k-point, away from Γ, VASP relaxed 17 defect structures with PBEsol, and then, with r²SCAN, the best at each charge that the defect held. A relaxation stops, often at its first step in the second functional, once it is predicted to gain under 4 meV more in the first or 8 meV in the second, and that gain is counted. One that runs out of steps may have up to 50 meV left. The size correction (after Kumagai and Oba) uses a static permittivity of 8.1 to 8.6 by axis.", "Only the nearest neighbours are listed, so longer bonds may be left out.", "The remaining notes are on the crystal's structure and ground state.", "r²SCAN puts Cu's and Ag's filled d levels too high, so such a compound's gap is typically 0.6 to 1.1 eV too narrow, and can close."], "caution": "Some of these results are doubtful; see the notes after them.", "values": {"host_band_gap_eV": 3.38, "stable_charges": [0, -1], "transition_levels": [{"charges": "0/-1", "above_valence_band_eV": null, "below_conduction_band_eV": null}]}, "structure": {"cell": {"a": 5.63, "c": 9.646}, "sites": [["Ag", "2a", 0, 0, 0], ["Ag", "2c", 0, 0.5, 0.25], ["Be", "2b", 0, 0, 0.5], ["Si", "2d", 0, 0.5, 0.75], ["S", "8g", 0.1858, 0.25, 0.6232]], "relaxed_in": "r²SCAN", "starting_structure": "a calculated one from the Alexandria database"}, "ground_state": {"method": "r²SCAN", "program": "our DFT code", "energy_above_hull_meV_per_atom": 0, "magnetic_order": "none"}, "notes_on_the_results": {"notes": ["VASP then ran HSE06 on three of the defect's structures and on the perfect cell, with the atoms held. Those are the states that were stable in r²SCAN or might become so, and the hybrid hasn't tested any other charge. The valence-band top is the perfect cell's highest level, moved by r²SCAN's step from its k-point to the true top, and the gap of 3.4 eV is HSE06's by our DFT code.", "A carrier is widely spread in the hybrid. In so small a cell its exchange with itself and the size correction then make its level too deep, so that isn't settled. In our tests such acceptors came out 0.15 to 0.35 eV deeper than measured.", "As the Fermi level rises through the gap, the defect's charge goes from 0 to −1. (0/−1) isn't settled, and came out 0.37 eV above the valence-band top and 3.01 eV below the conduction-band bottom. No positive state was found to be stable in the gap (though the crossing (+1/0) lies only 0.23 eV inside the valence band).", "Counting from the valence-band top, the study from r²SCAN's energies, in the same gap, has (0/−1) at 0.21 eV.", "At a charge of −1, it has 4 S at 2.23 Å, where Si had 4 S at 2.14 Å. At a charge of 0, with one unpaired electron, it has 4 S at 2.24 Å, where Si had 4 S at 2.14 Å.", "At a charge of 0 a carrier has a wide orbital, which in so small a cell gains up to 0.14 eV too much by exchange with itself, so it may be bound that much less.", "HSE06 often makes so wide a gap too narrow, by a few tenths of an eV or, in the widest, by over 2 eV, so levels may lie further from one edge or both than is given, and one just inside the true gap may be missed."]}, "run_times": {"this_property": ["Our DFT code, r²SCAN single point (8 atoms, 4×4×4 k-mesh): 11 s on 4 vCPUs (AMD EPYC 7R43).", "Our DFT code, HSE06 single point with band energies (8 atoms, 4×4×4 k-mesh, bands at 1 k-point): 13 s on 16 vCPUs (AMD EPYC).", "Our DFT code, r²SCAN single point with band energies (8 atoms, 5×5×5 k-mesh, bands at 4 k-points): 7 s on 4 vCPUs (Intel Xeon 6975P-C).", "Our DFT code, r²SCAN DFPT Γ-point phonons, permittivity and Born charges with their ground state (8 atoms, 5×5×5 k-mesh, further k-points of its own for the field's response): 87 s on 4 vCPUs (Intel Xeon Platinum 8488C).", "pydefect, finite-size charge corrections, 25 runs: 2 to 3 s each on 4 vCPUs (AMD EPYC), summing to 54 s.", "Its runs, timed or not, include those on the perfect crystal, and the semilocal search for the defect's structures."]}}